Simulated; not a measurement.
{"film": "amorphous In–Ga–Zn oxide (In:Ga:Zn = 1:4:1)", "defect": "one added H", "method": "Plane-wave PAW DFT in VASP 6.6.1, with the potentials In_d, Ga_d_GW, Zn, O and H, at 450 eV, in a periodic amorphous cell of about 72 metal atoms, made self-consistent at the one k-point (¼, ¼, ¼). Each run begins with a rough one in PBEsol, which in a charged cell gives a BRMIX warning, as it starts from neutral atoms. Every run is a single point at a structure that r²SCAN relaxed in our DFT code, in a cell that a learned potential had quenched. A defect's structure is a minimum from a search about one site. It needn't be the lowest there, nor its charge the stable one. The cell has one defect for about 100 O, and a uniform background cancels any charge. Its O are matched to the perfect film's by the least movement, which also names any vacant site, and a distance from the defect is from the nearest of that site and its H. r²SCAN and LAK are meta-GGAs, and HSE06 is a screened hybrid. A quadrupole coupling, as NMR sees it, is C_Q = eQV_zz/h, where V_zz is the largest principal value in size of the electric field gradient at the nucleus, with the atoms at rest and no spin. η is that tensor's asymmetry, from 0 to 1, and near 1 the sign of C_Q means little. Q is 2.85783 for ²H, −25.58 for ¹⁷O, 772 for ¹¹⁵In, 107 for ⁷¹Ga and 122 for ⁶⁷Zn, in mb (Pyykkö, Mol. Phys. 116, 1328, 2018), the last good to 8%. The cores are frozen, so their polarisation is left out. The atoms described are any H, any hydroxyl's O, the nearest metal to any H on metal and, where electrons are trapped, the nearby metal or pair of metals whose spheres gain most s electrons in r²SCAN. Beside an H, those must also match the metals that hold the electrons in our DFT code. If that leaves no O or no metal, the most changed one is added, which is that within 4 Å whose 1s level the defect moves most, up or down. In, Ga and Zn count as bonded to O within 2.65, 2.35 and 2.5 Å, and to H within 2.45, 2.2 and 2.25, and H to O within 1.3.", "film's_making": "The film is modelled by 8 cubic, periodic and stoichiometric cells of 174 atoms, with no surface and no hydrogen of their own. A learned potential cooled each from a melt, at 10 K/ps from 1,900 to 700 K, at no pressure. r²SCAN relaxed the cells to zero pressure, though a cube keeps a shear stress of about 1 GPa, and aged them: it put a vacancy (neutral, and +2) or a proton at each O, or a hydride beside each metal atom, relaxed, undid that and relaxed again, and kept any form that was over 0.04 eV lower with no O–O or metal–metal bond. A wider search can still find lower ones. A sputtered or ALD film isn't made so, and its structure may differ.", "known_errors": "Against PySCF's r²SCAN with all electrons in 11 small molecules, the gradients at In, Ga and Zn were on average 10 to 12% too small with the usual potentials, and 2 to 4% with semicore ones, which free the next s and p shells. With either they were about 4% too small at O, and 3% too large at H. In four cells of amorphous InGaZnO₄, semicore potentials raised In's by 10%, Ga's by 9% and Zn's by 4%. No value here is corrected for that. In five defects' cells with the usual potentials, a cutoff of 600 eV or four k-points moved an element's in r²SCAN by under 1% on average. No larger cell was tried, and no second code has repeated a film.", "lab_check": "Against seven measured couplings of Zn, Ga and O in crystalline oxides and hydroxides, r²SCAN's median miss was 20%, which misses our bar of 15%, LAK's 20% and HSE06's 18%. r²SCAN's were 20 to 26% too small at three Ga, 43% at the one Zn, and up to 17% too large at three O. With semicore potentials, which we tried afterwards, its median miss was 18%. We found none at In or H, or in a film.", "series": "Quadrupole couplings: added H atoms in amorphous In–Ga–Zn oxide (In:Ga:Zn = 1:4:1)", "cell": {"name": "cell 6, site 145", "atoms_with_no_defect": "In12 Ga48 Zn12 O102", "side_Å": 13.08, "film's_density_g/cm³": 5.53}, "charge": "−1", "hydrogen_is": "a hydroxyl", "atoms_within_4_Å_of_the_defect_or_described_below,_by_their_numbers_in_this_cell,_xyz_in_Å": "H 174: 0.00 0.00 0.00; O 83: 0.53 -0.40 -0.71; Ga 56: 2.37 0.23 -0.35; O 106: 0.23 -1.64 1.75; Ga 35: 0.10 1.93 1.48; O 95: 1.76 1.67 0.66; Ga 42: -0.97 -0.29 2.33; In 7: 0.04 -2.58 -0.18; O 99: -1.70 0.70 -2.02; Ga 47: -0.47 2.12 -1.75; O 123: -0.64 2.99 -0.08; Ga 26: -1.04 -0.84 -2.90; O 165: -2.78 0.04 1.73; O 140: -1.98 -2.68 0.34; O 120: -0.36 -2.47 -2.28; O 82: 1.31 2.35 -2.06; O 157: 3.18 -0.78 1.11; O 88: 2.79 -0.56 -2.09; O 128: 2.17 -2.89 -0.36", "about_this_form": ["A wider search in r²SCAN has since found a lower form at this site and charge.", "Its H is bonded as at charge +1, and metals nearby trap the two further electrons. Except in Ga-rich films with no In, such forms nearly always lie over their site's form at +1 in HSE06, even with the Fermi level at the conduction edge.", "The film doesn't go back once this defect is undone, so its changes include a lasting rearrangement."], "nuclei": [{"nucleus": "²H of atom 174", "is": "a hydroxyl's H", "neighbours_(and_how_many_O_each_metal_has)": "nearest O at 0.966 and 2.41 Å; its O has Ga at 1.98 Å (5 O), In at 2.29 Å (6 O)", "C_Q_MHz": {"r²SCAN": 0.302, "LAK": 0.303, "HSE06": 0.305}, "η": {"r²SCAN": 0.05, "LAK": 0.06, "HSE06": 0.05}}, {"nucleus": "¹⁷O of atom 83", "is": "a hydroxyl's O", "neighbours_(and_how_many_O_each_metal_has)": "Ga at 1.98 Å (5 O), In at 2.29 Å (6 O); H at 0.966 Å", "from_the_defect_Å": 0.97, "in_the_perfect_film": "Ga at 1.81 Å (4 O), Ga at 1.88 Å (4 O), Ga at 2.12 Å (5 O)", "moved_from_there_Å": 1.44, "in_the_perfect_film_in_r²SCAN": {"C_Q_MHz": 5.05, "η": 0.71}, "C_Q_MHz": {"r²SCAN": -6.79, "LAK": -7.09, "HSE06": -6.77}, "η": {"r²SCAN": 0.55, "LAK": 0.5, "HSE06": 0.56}}, {"nucleus": "⁷¹Ga of atom 35", "is": "a metal with a share of the trapped electrons", "neighbours": "O at 1.86, 1.87 and 2.03 Å; nearest metal Ga at 2.60 Å", "from_the_defect_Å": 2.44, "in_the_perfect_film": "O at 1.80, 1.85, 1.88 and 1.98 Å; nearest metal Ga at 2.89 Å", "moved_from_there_Å": 0.26, "s_electrons_gained_in_r²SCAN": 0.1, "in_the_perfect_film_in_r²SCAN": {"C_Q_MHz": 28.5, "η": 0.27}, "C_Q_MHz": {"r²SCAN": 27.5, "LAK": 28.3, "HSE06": 28.4}, "η": {"r²SCAN": 0.52, "LAK": 0.57, "HSE06": 0.54}}, {"nucleus": "⁷¹Ga of atom 42", "is": "a metal with a share of the trapped electrons", "neighbours": "O at 1.89, 1.94 and 1.95 Å; nearest metal Ga at 2.60 Å", "from_the_defect_Å": 2.54, "in_the_perfect_film": "O at 1.82, 1.85, 1.88 and 1.88 Å; nearest metal Zn at 2.81 Å", "moved_from_there_Å": 0.44, "s_electrons_gained_in_r²SCAN": 0.07, "in_the_perfect_film_in_r²SCAN": {"C_Q_MHz": 31.6, "η": 0.46}, "C_Q_MHz": {"r²SCAN": 34.3, "LAK": 34.8, "HSE06": 35.4}, "η": {"r²SCAN": 0.42, "LAK": 0.47, "HSE06": 0.45}}], "other_atoms_within_4_Å": {"columns": "the atom (and its neighbours), its distance from the defect in Å, C_Q in MHz in the perfect film in r²SCAN, the same here in r²SCAN, LAK and HSE06, and η here in r²SCAN", "rows": ["Ga 56 (5 O, was 4 O) 2.41 -16.7 17.2 17.3 17.7 0.85", "O 106 (In2Ga) 2.41 5.09 5.15 4.83 5.32 0.28", "O 95 (Ga2Zn, was Ga3) 2.52 4.88 4.16 3.96 4.25 0.89", "In 7 (6 O, was 5 O) 2.58 247 184 183 192 0.47", "O 99 (Ga3) 2.73 4.70 4.85 4.55 4.99 0.26", "Ga 47 (4 O, was 5 O) 2.78 16.0 -22.2 -22.3 -23.1 0.74", "O 123 (Ga3) 3.06 3.82 6.16 5.83 6.29 0.45", "Ga 26 (4 O) 3.19 11.8 19.0 19.0 19.4 0.16", "O 165 (Ga3) 3.27 5.68 6.43 6.09 6.62 0.22", "O 140 (InGaZn) 3.35 3.62 3.28 3.08 3.42 0.73", "O 120 (InGa2) 3.38 5.78 5.51 5.15 5.73 0.32", "O 82 (InGaZn) 3.39 4.64 -4.68 -4.46 -4.88 0.60", "O 157 (Ga3) 3.46 6.22 6.24 5.81 6.45 0.25", "O 88 (Ga2Zn2) 3.53 4.10 3.76 3.58 3.89 0.13", "O 128 (InGa2) 3.64 5.69 5.81 5.48 5.96 0.46"]}, "run_times": ["r²SCAN ground state, with core levels and field gradients, in VASP, 2 runs (174 to 175 atoms): 579 to 658 s each on 16 vCPUs (Intel Xeon).", "LAK ground state, with core levels and field gradients, in VASP (175 atoms): 916 s on 16 vCPUs (AMD EPYC).", "HSE06 ground state, with core levels and field gradients, in VASP (175 atoms): 4,284 s on 16 vCPUs (AMD EPYC)."]}